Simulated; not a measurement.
{"formula": "Np2O2Cl4F", "space_group": "C2/m", "property": "electric field gradients and quadrupole couplings", "method": {"name": "r²SCAN+U (U = 1 eV on Np)", "program": "dft", "known_error": "In our tests on 74 crystals, none a known magnet or with a U, 83 quadrupole couplings lay typically 10% from the measured ones, but small ones can be far off, and in four salts with nearly degenerate d orbitals Fe's Mössbauer splittings were mostly 1.6 to 3 times too large."}, "notes": ["The gradients are for atoms at rest. Vzz is the tensor's principal value of largest size. A coupling is the size of eQVzz/h, for the isotope's tabulated quadrupole moment Q (Stone, IAEA, INDC(NDS)-0833, 2021). A site's number counts its element's sites in the structure's order.", "Spin–orbit coupling is left out, which can move the gradients at and beside Np. In our tests it moved some heavy elements' by next to nothing, and Bi's in Bi₂Se₃ by over half.", "The gradients are those of the magnetic state, whose order, uneven filling of the orbitals or slight distortion can give a site a gradient or an asymmetry that the structure's symmetry forbids. Where it makes a site's atoms differ, the largest is given. An NQR line leaves out the hyperfine field of that order, which would split it.", "The remaining notes are on the crystal's structure and ground state.", "The ground state's moments on neptunium are the spins alone, without the orbital moments that spin–orbit coupling brings. The real moments on neptunium, and their order, may be quite different, or they may vanish.", "r²SCAN+U can choose the wrong magnetic order, or give one to a crystal that really has none.", "With a U, an order of the f orbitals can distort a crystal far more than it really does."], "caution": "Some of these results are doubtful; see the notes after them.", "structure": {"cell": {"a": 12.266, "b": 8.403, "c": 8.251, "beta": 96.73}, "sites": [["Np", "4i", 0.1852, 0, 0.2433], ["Np", "4i", 0.1868, 0, 0.7427], ["O", "4i", 0.1736, 0, 0.4698], ["O", "4i", 0.1972, 0, 0.0181], ["Cl", "8j", 0.1263, 0.3138, 0.1994], ["Cl", "8j", 0.1288, 0.3053, 0.6841], ["F", "4i", 0.0107, 0, 0.7757]], "relaxed_in": "r²SCAN+U (U = 1 eV on Np)", "starting_structure": "a calculated one, made by putting other elements into a structure from the Materials Project or the Crystallography Open Database and relaxing it with the learned potential PET-OMat"}, "values": {"sites": {"Np1": {"Vzz_1e21_V_per_m2": null}, "Np2": {"Vzz_1e21_V_per_m2": null}, "O1": {"Vzz_1e21_V_per_m2": 4.23, "asymmetry": 0.1, "isotope": "17O", "quadrupole_coupling_size_MHz": 2.62, "highest_NQR_line_MHz": 0.784}, "O2": {"Vzz_1e21_V_per_m2": 4.17, "asymmetry": 0.07, "isotope": "17O", "quadrupole_coupling_size_MHz": 2.58, "highest_NQR_line_MHz": 0.773}, "Cl1": {"Vzz_1e21_V_per_m2": 5.98, "asymmetry": 0.51, "Vzz_axis": "at 43° to its shortest bond (to Np)", "isotope": "35Cl", "quadrupole_coupling_size_MHz": 11.8, "highest_NQR_line_MHz": 6.16}, "Cl2": {"Vzz_1e21_V_per_m2": 5.73, "asymmetry": 0.96, "Vzz_axis": "at 31° to its shortest bond (to Np)", "isotope": "35Cl", "quadrupole_coupling_size_MHz": 11.3, "highest_NQR_line_MHz": 6.47}, "F": {"Vzz_1e21_V_per_m2": 7.65, "asymmetry": 0.03}}}, "ground_state": {"method": "r²SCAN+U", "program": "dft", "energy_above_hull_meV_per_atom": 0, "magnetic_order": "ferromagnetic", "kind_of_order_is_decided_in_this_method": false}, "notes_on_the_results": {"notes": ["In 10²¹ V/m², Vzz comes out as −6.42 (asymmetry 0.68) at Np1 and −14.0 (asymmetry 0.55) at Np2. That isn't given as a value, since the f shell may be partly filled, and this calculation can't be relied on for which of its orbitals are filled.", "By Löwdin's projections, Cl1's p orbital along the axis of Vzz holds 1.70 electrons, and the two across it 1.83 each on average; Cl2's p orbital along the axis of Vzz holds 1.70 electrons, and the two across it 1.82 each on average. These counts move charge from anions to cations, so they compare only between sites with like neighbours, and to about 0.03 electron. In our tests an imbalance of under 0.2 electron followed the gradient poorly.", "Where the asymmetry is near 1, Vzz's sign and axis say little.", "The remaining notes are on the crystal's structure and ground state.", "The crystal's relaxation began in space group Cmmm with 9 atoms in the primitive cell, and didn't keep that symmetry.", "The magnetic order is undecided, since the lowest states are too close to rank with confidence.", "The gap depends on the order: in r²SCAN+U and on the same k-points, another state, with opposed spins and no net moment, has a gap that is 0.14 eV wider.", "The electrons with a U may settle in several states, and this is the lowest that a search found in this cell."]}, "run_times": {"this_property": ["r²SCAN+U single point with electric field gradients (36 atoms, 50 k-points, spin-polarised): 7.1 min on 16 vCPUs (Intel Xeon).", "r²SCAN+U single point (36 atoms, 50 k-points, spin-polarised): 6.3 min on 16 vCPUs (Intel Xeon).", "Together these used 3.6 vCPU-hours."]}}